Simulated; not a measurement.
{"formula": "RhSb3", "space_group": "Im-3", "property": "a first look at the mean thermal expansion and, from orthorhombic up, each axis's", "method": {"name": "quasi-harmonic phonons in a learned potential, starting from the crystal as relaxed in r²SCAN", "program": "the learned potential PET-OMAD", "settings": {"potential": "PET-OMAD"}, "run_in": "PET-OMAD", "by_quantity": ["bulk modulus: PET-OMAD, Reuss's bound at 300 K, on a structure that the potential relaxed and DFT didn't", "Grüneisen parameter, linear thermal expansion: PET-OMAD, quasi-harmonic to first order, on a structure that the potential relaxed and DFT didn't, at 300 K", "heat capacity: PET-OMAD, quasi-harmonic to first order, at constant pressure, on a structure that the potential relaxed and DFT didn't, at 300 K", "mean linear thermal expansion: PET-OMAD, quasi-harmonic to first order, on a structure that the potential relaxed and DFT didn't"], "in_general": "The potential, not DFT, relaxes the crystal, whose phonons are calculated with it pulled and pushed. Grüneisen's relation gives the expansion, at the volume of 0 K. A potential's phonons can change erratically with strain. Which axis expands most is often wrong. The potential gives the forces and stresses. Our own scripts relax the crystal and take its compliance and force constants by finite differences, phonopy interpolates those, and the scripts sum over the modes.", "caveats": ["This first-order formula was chosen here over the full quasi-harmonic one because it matched measured expansions better, and this crystal may have been among those compared."]}, "structure": {"cell": {"a": 9.312}, "sites": [["Rh", "8c", 0.25, 0.25, 0.25], ["Sb", "24g", 0, 0.1543, 0.3397]], "relaxed_in": "r²SCAN", "starting_structure": "a measured one from the Crystallography Open Database"}, "values": {"mean_linear_thermal_expansion_at_300_K_by_a_learned_potential_in_10⁻⁶/K": 7.8, "mean_linear_thermal_expansion_from_300_to_1000_K_by_a_learned_potential_in_10⁻⁶/K": 8.1, "mean_Grüneisen_parameter_at_300_K_by_a_learned_potential": 1.29, "thermal_pressure_coefficient_at_300_K_by_a_learned_potential_in_MPa/K": 2.06, "Reuss_bulk_modulus_at_300_K_by_a_learned_potential_in_GPa": "86.3 (and 89.3 at 0 K without vibrations)", "heat_capacity_at_constant_pressure_at_300_K_by_a_learned_potential_in_J/(K·mol_of_atoms)": 24.0, "thermal_expansion_along_a_at_300_K_by_a_learned_potential_in_10⁻⁶/K": 7.8, "thermal_expansion_along_b_at_300_K_by_a_learned_potential_in_10⁻⁶/K": 7.8, "thermal_expansion_along_c_at_300_K_by_a_learned_potential_in_10⁻⁶/K": 7.8}, "notes_on_the_results": {"notes": ["Thermal expansion, quasi-harmonic to first order, in the learned potential PET-OMAD, which learned PBEsol. The potential itself relaxed the crystal, to 24.75 Å³ per atom, and every value here is for that structure, which DFT didn't relax. The phonons are on a dense mesh, with the crystal pulled and pushed a little. It leaves out electrons, spins, defects, melting and other changes of phase, and any anharmonicity beyond the modes' shift with strain.", "At 300 K the mean linear coefficient is 7.8 × 10⁻⁶/K. The mean coefficient is 5.1 at 100 K, 7.2 at 200 K, 8.0 at 400 K, 8.1 at 500 K, 8.2 at 700 K, 8.2 at 1000 K and 8.3 at 1300 K, and averages 8.1 from 300 to 1000 K. The modes and the stiffness are kept as at 0 K, so a real crystal's coefficient usually rises further when hot.", "At 300 K the coefficient is the mean Grüneisen parameter, 1.29, times the heat capacity, 1.59 J/(K cm³), over three times the bulk modulus, 88.2 GPa by Reuss's bound, all at the volume that zero-point motion gives at 0 K. The first two multiply to the thermal pressure coefficient, by which the pressure rises at fixed volume: 2.06 MPa/K.", "The lowest third of the modes, at 82 cm⁻¹ on average and with 87% of their kinetic energy on Sb, have a Grüneisen parameter of 0.46, and add 0.9 × 10⁻⁶/K to the mean coefficient. For the middle third (147 cm⁻¹, 88% on Sb) those are 1.49 and 3.0, and for the highest (208 cm⁻¹, 50% on Rh) 1.98 and 3.8.", "Zero-point motion changes the static crystal's volume by +0.31%, and warming to 300 K by a further +0.48%. That takes the bulk modulus from the static crystal's 89.3 GPa to 86.3. The heat capacity at 300 K is 23.8 J/(K·mol of atoms) at constant volume, and 24.0 at constant pressure."]}, "run_times": {"this_calculation": ["The learned potential PET-OMAD, relaxation (16 atoms): 11 s on 4 vCPUs (AMD EPYC).", "The learned potential PET-OMAD, relaxation, and quasi-harmonic phonons in supercells (16-atom unit cell): 93 s on 4 vCPUs (AMD EPYC).", "Together these used 6.9 vCPU-minutes."]}}